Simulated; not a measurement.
{"title": "Selective deposition: MoO₂Cl₂ [dichlorodioxomolybdenum] on a layer of the inhibitor SiMe₃(NMe₂) [(dimethylamino)trimethylsilane] on methylated amorphous SiO₂ (a model of SiOCH), with 2.8 Si–CH₃ and 1.4 OH per nm²", "layer": {"each_molecule_binds_by": "SiMe₃(NMe₂) + H* → SiC₃H₉* + C₂H₇N", "molecules_in_the_full_cell": 1, "molecules_per_nm2": 0.7, "note": "The layer is taken as given here, whether or not it would form and last at a process's temperature."}, "notation": "A star marks what is bound to the surface, and an inhibitor's group is written as its formula in square brackets.", "series": [{"series": "Selective deposition: MoO₂Cl₂ [dichlorodioxomolybdenum] on a layer of SiMe₃(NMe₂) [(dimethylamino)trimethylsilane] on each surface", "what_changes": "the surface"}, {"series": "Selective deposition: each precursor on a layer of SiMe₃(NMe₂) [(dimethylamino)trimethylsilane] on methylated amorphous SiO₂ (a model of SiOCH), with 2.8 Si–CH₃ and 1.4 OH per nm²", "what_changes": "the precursor"}, {"series": "Selective deposition: MoO₂Cl₂ [dichlorodioxomolybdenum] on a layer of each inhibitor on methylated amorphous SiO₂ (a model of SiOCH), with 2.8 Si–CH₃ and 1.4 OH per nm²", "what_changes": "the inhibitor"}], "method": {"slab": "The slab was cut from a glass that the learned potential PET-MAD-S 1.6 quenched from the melt, and that r²SCAN+rVV10 relaxed to zero stress. Its lower part is held, and the cut bonds there are capped with H or OH. That potential chose which silanols to condense, and CH₃ then took the place of four of the six OH that were left. One OH lies in the open, and the other is sheltered, on a Si that also bears a CH₃. r²SCAN+rVV10 relaxed that, and found none of a learned potential's annealed forms lower. Learned potentials proposed the layer's packing. For this record DFT relaxed all but the 34 held atoms of the slab's 121 (Si₃₀C₇H₂₈O₅₆), in a periodic cell of 12.05 by 12.04 Å at 91° (1.45 nm²) that is 27.5 Å high.", "dft": "Plane-wave PAW DFT, with a cutoff of 540 eV (around which the plane waves fade out), the Γ point alone, Gaussian smearing of 0.01 eV and a dipole correction. Each gas is one molecule in a box, at the same cutoff. Structures were converged on r²SCAN+rVV10's own forces, to 0.05 eV/Å, or at worst 0.1, unless a doubt says otherwise, by our optimiser, in which a learned potential only chooses the next point. Each energy is then a single point with a search for lower electronic states, magnetic ones included. The values in HSE06-D3(BJ), optB88-vdW, rev-vdW-DF2 and ωB97M-V are such single points on r²SCAN+rVV10's structures, and not those methods' own minima or saddles.", "search": "The structures were proposed by the potential PET-MAD (PET-MAD-S 1.6, learned from r²SCAN without spin), with D3(BJ) added. For binding, the whole precursor was dropped on the layer from up to 32 starts, and the lowest were briefly annealed with the layer. A reaction's own start counts as bound too, unless the potential's way in to it has a hump that would hinder it. A lower start behind such a hump is noted, or listed as a reaction if it binds by over 1.8 eV. Each search's energies count from the lowest, in DFT, of a few forms of the layer alone, among them any lower one that it had itself made. These reactions were searched, unless a note says otherwise: up to three sorts with the face itself, at the roomiest places that the layer leaves, and the likeliest of a few sorts of attack on the inhibitor. For each, the precursor was lowered into the layer from up to 32 starts, held with its bonds half made, and annealed. The lowest structures were climbed to saddles, or scanned along those bonds. Where the top was low, the precursor was also drawn back out by stages, to look for a higher point on its way in. DFT then converged the best path's top and its products, but didn't follow the path between them. A saddle has a negative curvature in DFT along the reacting bonds, and may have soft unstable motions besides. Where none was reached, the top is a structure that springs held, without the springs' energy, which can lie above or below the true saddle. Where the way in has a top too, the values are for the one whose free energy at 500 K is estimated to be higher, and each rate takes whichever is higher by its own method and temperature. A second learned potential also annealed some of the best structures, and its structure is used where DFT found that clearly lower. A lower pose or path, or another reaction altogether, may exist.", "states": "All of these are r²SCAN+rVV10's, unless a key names another method. An atom's number is its place in the cell, and a bonded neighbour is any atom within about 1.3 times the sum of the covalent radii, which at a saddle can be a mere contact. Energies count from the surface before the step, with any arriving gas far away. A slab's gap and edges are those of the whole thin slab at its k-points, surface states and underside included, so they aren't the material's own. The dipole is the whole cell's, and is positive where its positive end is on top. The room above a site is the mean distance to the inhibitors' nearest heavy atom from points 1.5, 3 and 4.5 Å above it, each counted up to 6 Å. Positions are those of the precursor and the atoms that hold it, with the vacuum along +z.", "rates": "Rates are by transition-state theory, from each named method's energies on r²SCAN+rVV10's structures, with a value for each temperature. The spread is the range of the methods' logarithms. rev-vdW-DF2 and optB88-vdW are close kin, so their agreement shows little. Gases are ideal, with their translation, rigid rotation, symmetry number and spin. Calculated vibrations are r²SCAN+rVV10's harmonic ones, of the whole molecule and of the surface's light atoms that it engages. A small imaginary one counts as real, and any under 50 cm⁻¹ is raised to that. Estimated vibrations come from a rule of ours, which turns a gas's rigid motions into soft vibrations and is fitted to calculated ones, so their prefactors are only typical ones. On 919 calculated states, most of them outside that fit, it misses the free energy's thermal part by 12% on average (about 13-fold in a rate at 280 °C), and by far more with bulky ligands, so it's shifted to match a like calculated state where there is one. Every site is taken to cover 0.2 nm², to match the calculated one, to ignore its neighbours and to trap each molecule that strikes it while it's empty. Desorption follows from that by detailed balance. “At once” marks a constant over kT/h, about 10¹³ s⁻¹, where this theory fails and no spread is given. A reaction's rate is how fast an unreacted site is converted for good, if that were its only reaction. A product can fall back until its by-product leaves, or until a further step uses it up, which is assumed to take a second. Only the time that a site spends unreacted is counted, so a rate can exceed that step's. The rate includes the wait for a molecule, so it can't exceed the collisions, and methods that all reach that limit may still differ on the barrier. Tunnelling, other conformers and a weakly bound molecule's free gliding are left out, so the spread isn't the whole error. These are single steps on an ideal face, and not rates of growth."}, "known_errors": ["This method's transition states missed our check against measurements: r²SCAN+rVV10 put 18 of 19, mostly of small molecules on silicon and metals, lower against the gas than experiments do, and was off by 0.38 eV on average (76% of their mean size, or 3.7 decades in a rate at 250 °C), and rev-vdW-DF2 by 0.30 eV (59%). A second check judged r²SCAN+rVV10's mean errors by pass marks that we fixed beforehand. Its measurements are mostly of small molecules, and its desorptions mostly of weakly bound ones, near 200 K. The 55 free-energy barriers to desorption from metals were 22% off, mostly too high, which passes, but is no better than guessing one value for all (rev-vdW-DF2 was 30% off, mostly too low, and misses). Without Au and Ag r²SCAN+rVV10's error is 32%, which would miss. The 31 on bare oxides and graphite were 18% off, which passes (rev-vdW-DF2 was 29% off, and misses). The 20 prefactors of desorption were 1.5 decades off, mostly too high, which only just passes, but is no better than guessing one value for all. The 16 free-energy barriers to a first reaction on metals were 26% off, mostly too low, which misses (rev-vdW-DF2 was 26% off, mostly too low, and misses). The 14 free-energy barriers to a layer's decomposition on metals were 51% off, mostly too high, which misses, and is no better than guessing one value for all (rev-vdW-DF2 was 50% off, and misses). The worst was four times too high, in a perfect layer that left its fragments no free site, and 3 more layers gave no value. The 10 chances that a precursor reacts at a collision were 4.2 decades off, too high in 8, which misses, and is no better than guessing one value for all (rev-vdW-DF2 was 4.0 decades off, too high in 8, and misses). About half of those references are our estimates from the dose that saturates a face, whereas the calculation is for its best site. The 12 chances that H₂ or CH₄ reacts at a collision with a metal were 1.6 decades off, too high in 12, which passes (rev-vdW-DF2 was 1.0 decades off, too high in 10, and passes). The 43 full layers' densities were 27% off, which misses. On metals the outcome was right for 42 of 43 molecules that react on heating, and 18 of 27 that leave whole, which misses. Another 5 of its slowest cases hadn't ended. No rate was checked for a precursor of Mo, Ru or Hf, on a native oxide, or for any precursor on a layer.", "The layer is one packing in a small periodic cell, on an ideal slab, and a missing molecule repeats in every cell. A real layer has a range of gaps, and boundaries and dirt, and can spread aside to make room. A co-reactant can also change it, as by hydrolysing a silane's remaining ligands. So these numbers don't say whether a real film grows. No barrier in a layer has been checked against a measurement.", "Forty cases on layers were searched again, from another seed and with twice the effort. In r²SCAN+rVV10, 76 bound states moved by 0.06 eV on average (5% of the binding), and three were lower by 0.2 to 0.9 eV. 126 reactions' tops moved by 0.15 eV (13% of their mean distance from the gas's level): 12 were lower by 0.2 to 1.3 eV, and 14 higher by 0.2 to 1.0. So the fastest rate at 250 °C moved over a hundredfold on 17 of 75 faces. Both searches share their potentials and their rules for sites, and can miss the same path.", "Outside the rates, energies are electronic ones, extrapolated to no smearing, with no zero-point, thermal or entropy terms and no spin–orbit coupling. They hold for this slab and coverage, and the slab's size wasn't varied for this case.", "These are calculated steps on ideal slabs, and no forecast of whether or where a film grows, even where the methods agree. A rule that we built on such steps called 22 of 50 published cases of selective deposition rightly (44%), where always saying “no selectivity” gets 25.", "The SiOCH slab may not be in its lowest form. "], "doubts": ["This is one patch of 1.5 nm² of one glass, whose sites differ from each other and from other patches'. It has strained small rings, and hollows about 5 Å deep. Its methyls are all on top, where a real low-k film also has them inside, and often pores."], "on_the_full_layer": {"the_layer_alone": {"room_above_the_roomiest_site_Å": 6.0, "gap_eV": {"r²SCAN+rVV10": 5.81, "HSE06-D3(BJ)": 6.68}, "band_edges_from_the_vacuum_eV": {"r²SCAN+rVV10": {"highest_filled": -7.05, "lowest_empty": -1.24}, "HSE06-D3(BJ)": {"highest_filled": -7.72, "lowest_empty": -1.04}}, "dipole_e_Å": 0.0}, "binding": {"value": {"quantity": "adsorption energy of the whole precursor, which is negative where it binds", "eV": {"r²SCAN+rVV10": -0.47, "HSE06-D3(BJ)": -0.66, "optB88-vdW": -0.63, "rev-vdW-DF2": -0.42, "ωB97M-V": -0.49}, "agreement": "The slab's 5 methods with dispersion agree on the sign, and span 0.24 eV, or 51% of r²SCAN+rVV10's value."}, "held_by": "no bond or hydrogen bond, going by distances", "shortest_distances_Å": {"its Mo to the face's H": 3.04}, "height_of_its_Mo_above_the_undisturbed_layer's_highest_heavy_atom_Å": -1.1, "bader_charge_of_the_bound_molecule_e": 0.0}, "reactions": [{"sort": "exchange of its Cl with the face's O–H", "equation": "O–H* + MoO₂Cl₂ → O–MoO₂Cl* + HCl", "outcome": "DFT converged a saddle, which in the learned potential leads from the whole precursor to the products. On the way in between the inhibitors, the potential found no hump that lay above both its own top of the reaction and a level 1.1 eV under the gas.", "values": [{"quantity": "energy of the saddle, from the layer and the gas apart", "eV": {"r²SCAN+rVV10": 0.64, "HSE06-D3(BJ)": 0.54, "optB88-vdW": 0.5, "rev-vdW-DF2": 0.73, "ωB97M-V": 0.7}, "agreement": "The slab's 5 methods with dispersion agree on the sign, and span 0.23 eV, or 36% of r²SCAN+rVV10's value."}, {"quantity": "barrier, from the bound precursor to the saddle", "eV": {"r²SCAN+rVV10": 1.12, "HSE06-D3(BJ)": 1.2, "optB88-vdW": 1.12, "rev-vdW-DF2": 1.15, "ωB97M-V": 1.19}, "agreement": "The slab's 5 methods with dispersion span 0.08 eV, or 7% of r²SCAN+rVV10's value."}, {"quantity": "reaction energy with all the products on the surface, from the layer and the gas apart", "eV": {"r²SCAN+rVV10": 0.1, "HSE06-D3(BJ)": -0.08, "optB88-vdW": -0.09, "rev-vdW-DF2": 0.18, "ωB97M-V": 0.0}, "agreement": "The slab's 5 methods with dispersion disagree on the sign, and span 0.27 eV, or 270% of r²SCAN+rVV10's value."}, {"quantity": "reaction energy with its last product in the gas, from the layer and the gas apart", "eV": {"r²SCAN+rVV10": 0.38, "HSE06-D3(BJ)": 0.2, "optB88-vdW": 0.21, "rev-vdW-DF2": 0.42, "ωB97M-V": 0.27}, "agreement": "The slab's 5 methods with dispersion agree on the sign, and span 0.22 eV, or 58% of r²SCAN+rVV10's value."}], "states": [{"state": "the reaction's top", "energy_eV": 0.64, "lengths_Å": {"H108–Cl125": 1.46, "Mo122–O107": 2.01, "O107–H108": 1.32, "Mo122–Cl125": 2.78}, "height_of_its_Mo_above_the_undisturbed_layer's_highest_heavy_atom_Å": -2.5, "bonded_neighbours_Å": {"O107": "Si72 1.66, Mo122 2.01", "H108": "Cl125 1.46", "Mo122": "O123 1.68, O124 1.68, O107 2.01, Cl126 2.25, Cl125 2.78", "Cl125": "H108 1.46, Mo122 2.78"}, "bader_charges_e": {"O107": -1.43, "H108": 0.5, "Mo122": 2.55, "Cl125": -0.52}, "gap_eV": {"r²SCAN+rVV10": 2.83, "HSE06-D3(BJ)": 3.83}, "dipole_e_Å": -0.23}, {"state": "the products on the surface", "energy_eV": 0.1, "lengths_Å": {"H108–Cl125": 1.29, "Mo122–O107": 1.86, "O107–H108": 4.44, "Mo122–Cl125": 5.6}, "height_of_its_Mo_above_the_undisturbed_layer's_highest_heavy_atom_Å": -2.6, "bonded_neighbours_Å": {"O107": "Si72 1.65, Mo122 1.86", "H108": "Cl125 1.29", "Mo122": "O124 1.68, O123 1.69, O107 1.86, Cl126 2.25", "Cl125": "H108 1.29"}, "bader_charges_e": {"O107": -1.36, "H108": 0.34, "Mo122": 2.58, "Cl125": -0.35}, "gap_eV": {"r²SCAN+rVV10": 3.53, "HSE06-D3(BJ)": 4.51}, "dipole_e_Å": -0.3}, {"state": "the surface without what leaves", "energy_eV": 0.38, "lengths_Å": {"Mo122–O107": 1.86}, "height_of_its_Mo_above_the_undisturbed_layer's_highest_heavy_atom_Å": -2.6, "bonded_neighbours_Å": {"O107": "Si72 1.65, Mo122 1.86", "Mo122": "O124 1.68, O123 1.69, O107 1.86, Cl126 2.25"}, "bader_charges_e": {"O107": -1.36, "Mo122": 2.58}, "gap_eV": {"r²SCAN+rVV10": 3.53, "HSE06-D3(BJ)": 4.51}, "dipole_e_Å": -0.13}], "positions_Å": {"the reaction's top": "Si72 8.66 6.61 14.61; O107 7.43 6.33 15.69; H108 7.52 6.94 16.85; Mo122 5.43 6.35 15.90; O123 4.65 7.82 15.65; O124 4.64 5.55 17.15; Cl125 6.83 7.56 17.98; Cl126 4.94 5.11 14.09"}}, {"sort": "an attack across the Si–O bond that anchors the inhibitor", "equation": "O–[C₃H₉Si]* + MoO₂Cl₂ → O–MoOCl₂(O[C₃H₉Si])*", "outcome": "DFT converged a saddle, which in the learned potential leads from the whole precursor to the products. On the way in between the inhibitors, the potential found no hump that lay above both its own top of the reaction and a level 1.1 eV under the gas.", "values": [{"quantity": "energy of the saddle, from the layer and the gas apart", "eV": {"r²SCAN+rVV10": 0.96, "HSE06-D3(BJ)": 0.98, "optB88-vdW": 0.87, "rev-vdW-DF2": 1.06, "ωB97M-V": 1.01}, "agreement": "The slab's 5 methods with dispersion agree on the sign, and span 0.19 eV, or 20% of r²SCAN+rVV10's value."}, {"quantity": "barrier, from the bound precursor to the saddle", "eV": {"r²SCAN+rVV10": 1.43, "HSE06-D3(BJ)": 1.64, "optB88-vdW": 1.5, "rev-vdW-DF2": 1.48, "ωB97M-V": 1.5}, "agreement": "The slab's 5 methods with dispersion span 0.21 eV, or 15% of r²SCAN+rVV10's value."}, {"quantity": "reaction energy with all the products on the surface, from the layer and the gas apart", "eV": {"r²SCAN+rVV10": -0.64, "HSE06-D3(BJ)": -0.7, "optB88-vdW": -0.7, "rev-vdW-DF2": -0.5, "ωB97M-V": -0.53}, "agreement": "The slab's 5 methods with dispersion agree on the sign, and span 0.20 eV, or 31% of r²SCAN+rVV10's value."}], "states": [{"state": "the reaction's top", "energy_eV": 0.96, "lengths_Å": {"Si109–O123": 1.96, "Mo122–O106": 2.23, "Si109–O106": 1.99}, "height_of_its_Mo_above_the_undisturbed_layer's_highest_heavy_atom_Å": -0.9, "bonded_neighbours_Å": {"O106": "Si71 1.64, Si109 1.99, Mo122 2.23", "Si109": "C118 1.87, C114 1.87, C110 1.89, O123 1.96, O106 1.99", "Mo122": "O124 1.66, O123 1.75, O106 2.23, Cl126 2.27, Cl125 2.28", "O123": "Mo122 1.75, Si109 1.96"}, "bader_charges_e": {"O106": -1.56, "Si109": 3.01, "Mo122": 2.53, "O123": -1.02}, "gap_eV": {"r²SCAN+rVV10": 1.93, "HSE06-D3(BJ)": 2.81}, "dipole_e_Å": -0.15}, {"state": "the products on the surface", "energy_eV": -0.64, "lengths_Å": {"Si109–O123": 1.69, "Mo122–O106": 1.89, "Si109–O106": 3.94}, "height_of_its_Mo_above_the_undisturbed_layer's_highest_heavy_atom_Å": -1.2, "bonded_neighbours_Å": {"O106": "Si71 1.62, Mo122 1.89", "Si109": "O123 1.69, C110 1.85, C114 1.86, C118 1.86", "Mo122": "O124 1.66, O123 1.83, O106 1.89, Cl126 2.33, Cl125 2.34", "O123": "Si109 1.69, Mo122 1.83"}, "bader_charges_e": {"O106": -1.36, "Si109": 3.03, "Mo122": 2.64, "O123": -1.26}, "gap_eV": {"r²SCAN+rVV10": 2.39, "HSE06-D3(BJ)": 3.32}, "dipole_e_Å": -0.41}]}], "rates": {"celsius": [250, 400, 550], "gas_pressure_Pa": 10, "log10_collisions_with_a_site_per_second": [4.2, 4.2, 4.1], "the_whole_molecule": {"vibrations": "estimated", "entropy_of_adsorption_J_per_mol_K_at_400_C_and_1_bar": -163, "desorption": {"log10_rate_constant_per_second": {"r²SCAN+rVV10": ["at once", "at once", "at once"], "rev-vdW-DF2": ["at once", "at once", "at once"], "optB88-vdW": [11.8, 12.8, "at once"], "HSE06-D3(BJ)": [11.5, 12.6, "at once"], "ωB97M-V": [13.0, "at once", "at once"]}}, "log10_share_of_sites_taken_if_it_did_not_react": {"r²SCAN+rVV10": [-9.0, -9.8, -10.3], "rev-vdW-DF2": [-9.5, -10.2, -10.6], "optB88-vdW": [-7.6, -8.7, -9.4], "HSE06-D3(BJ)": [-7.3, -8.4, -9.2], "ωB97M-V": [-8.8, -9.7, -10.2], "spread": [2.2, 1.8, 1.4]}}, "reactions": [{"equation": "O–H* + MoO₂Cl₂ → O–MoO₂Cl* + HCl", "vibrations": "calculated and estimated", "over_its_transition_state_from_the_bound_molecule": {"log10_prefactor_per_second_at_400_C": 12.5, "arrhenius_activation_energy_eV_at_400_C": {"r²SCAN+rVV10": 0.98, "rev-vdW-DF2": 1.01, "optB88-vdW": 0.99, "HSE06-D3(BJ)": 1.06, "ωB97M-V": 1.06}, "log10_rate_constant_per_second": {"r²SCAN+rVV10": [3.1, 5.2, 6.5], "rev-vdW-DF2": [2.8, 4.9, 6.3], "optB88-vdW": [3.0, 5.1, 6.5], "HSE06-D3(BJ)": [2.3, 4.6, 6.0], "ωB97M-V": [2.3, 4.6, 6.1], "spread": [0.8, 0.6, 0.5]}}, "log10_reverse_rate_constant_per_second": {"r²SCAN+rVV10": [7.6, 8.8, 9.6], "rev-vdW-DF2": [7.5, 8.7, 9.6], "optB88-vdW": [7.1, 8.5, 9.3], "HSE06-D3(BJ)": [6.8, 8.2, 9.1], "ωB97M-V": [6.1, 7.6, 8.7], "spread": [1.5, 1.2, 0.9]}, "desorption_of_its_by_product": {"log10_prefactor_per_second_at_400_C": 14.9, "arrhenius_activation_energy_eV_at_400_C": {"r²SCAN+rVV10": 0.26, "optB88-vdW": 0.28, "HSE06-D3(BJ)": 0.26, "ωB97M-V": 0.25}, "log10_rate_constant_per_second": {"r²SCAN+rVV10": [12.4, 13.0, "at once"], "rev-vdW-DF2": [12.7, "at once", "at once"], "optB88-vdW": [12.1, 12.8, 13.1], "HSE06-D3(BJ)": [12.3, 12.9, "at once"], "ωB97M-V": [12.5, 13.0, "at once"], "spread": [0.6, null, null]}}, "log10_chance_that_a_colliding_molecule_reacts_before_it_leaves": {"r²SCAN+rVV10": [-10.1, -8.8, -7.9], "rev-vdW-DF2": [-10.9, -9.4, -8.4], "optB88-vdW": [-8.8, -7.7, -7.0], "HSE06-D3(BJ)": [-9.2, -8.0, -7.2], "ωB97M-V": [-10.7, -9.2, -8.2], "spread": [2.1, 1.7, 1.4]}, "log10_rate_per_site_per_second_if_it_were_the_only_reaction": {"r²SCAN+rVV10": [-5.9, -4.6, -3.8], "rev-vdW-DF2": [-6.7, -5.3, -4.3], "optB88-vdW": [-4.5, -3.5, -2.9], "HSE06-D3(BJ)": [-4.9, -3.9, -3.1], "ωB97M-V": [-6.5, -5.0, -4.1], "spread": [2.2, 1.8, 1.4]}}, {"equation": "O–[C₃H₉Si]* + MoO₂Cl₂ → O–MoOCl₂(O[C₃H₉Si])*, where the inhibitor's group is in square brackets", "note": "By r²SCAN+rVV10 at 400 °C its product mostly falls back, so its rate rests on the assumed further step, and would be higher if that is quicker.", "vibrations": "calculated and estimated", "over_its_transition_state_from_the_bound_molecule": {"log10_prefactor_per_second_at_400_C": 10.7, "log10_rate_constant_per_second": {"r²SCAN+rVV10": [-3.0, 0.1, 2.0], "rev-vdW-DF2": [-3.5, -0.3, 1.7], "optB88-vdW": [-3.6, -0.4, 1.6], "HSE06-D3(BJ)": [-5.0, -1.5, 0.7], "ωB97M-V": [-3.7, -0.5, 1.6], "spread": [2.0, 1.6, 1.3]}}, "log10_rate_per_site_per_second_if_it_were_the_only_reaction": {"r²SCAN+rVV10": [-12.0, -10.7, -11.4], "rev-vdW-DF2": [-13.0, -11.6, -12.2], "optB88-vdW": [-11.2, -10.2, -11.0], "HSE06-D3(BJ)": [-12.2, -10.4, -11.0], "ωB97M-V": [-12.5, -11.4, -12.1], "spread": [1.8, 1.4, 1.2]}}]}}, "run_times": ["annealing of the layer with the learned potential PET-MAD and D3(BJ) (121 atoms): 353 s on 16 vCPUs (AMD EPYC).", "search for the precursor's poses on the layer with the learned potential PET-MAD and D3(BJ) (126 atoms): 621 s on 16 vCPUs (Intel Xeon).", "search for the precursor's reaction in the layer with the learned potential PET-MAD and D3(BJ), 2 runs (126 atoms): 1,551 to 3,256 s each on 16 vCPUs (AMD EPYC, Intel Xeon).", "r²SCAN+rVV10 relaxation of a molecule in the DFT code, with the learned potential PET-MAD choosing the steps, 2 runs (2 to 5 atoms): 15 to 22 s each on 8 vCPUs (AMD EPYC).", "r²SCAN+rVV10 single point of a molecule in the DFT code, with a search for lower electronic states, 2 runs (2 to 5 atoms): 16 to 33 s each on 8 vCPUs (AMD EPYC).", "r²SCAN+rVV10 relaxation, with the learned potential PET-MAD choosing the steps, 9 runs (121 to 126 atoms): 27 to 76 s each on 16 vCPUs (AMD EPYC).", "anneals by molecular dynamics, and relaxations with a learned potential, and not DFT, 4 runs (126 atoms): 90 to 125 s each on one shared H100.", "r²SCAN+rVV10 single point, with a search for lower electronic states, 7 runs (121 to 126 atoms): 74 to 132 s each on 16 vCPUs (AMD EPYC, Intel Xeon).", "r²SCAN+rVV10 search for a saddle in the DFT code, with the learned potential PET-MAD choosing the steps, 3 runs (126 atoms): 97 to 118 s each on 16 vCPUs (AMD EPYC).", "rev-vdW-DF2 single point, with a search for lower electronic states (121 atoms): 69 s on 16 vCPUs (Intel Xeon).", "optB88-vdW single point, with a search for lower electronic states (121 atoms): 55 s on 16 vCPUs (AMD EPYC).", "HSE06-D3(BJ) single point, with a search for lower electronic states (121 atoms): 25 s on one H200.", "ωB97M-V single point, with a search for lower electronic states (121 atoms): 34 s on one H200.", "rev-vdW-DF2 single point of a molecule in the DFT code, with a search for lower electronic states, 2 runs (2 to 5 atoms): 15 to 16 s each on 8 vCPUs (AMD EPYC).", "optB88-vdW single point of a molecule in the DFT code, with a search for lower electronic states, 2 runs (2 to 5 atoms): 11 to 15 s each on 8 vCPUs (AMD EPYC).", "HSE06-D3(BJ) single point of a molecule in the DFT code, with a search for lower electronic states, 2 runs (2 to 5 atoms): 14 to 23 s each on 8 vCPUs (AMD EPYC).", "ωB97M-V single point of a molecule in the DFT code, with a search for lower electronic states, 2 runs (2 to 5 atoms): 35 to 38 s each on 8 vCPUs (AMD EPYC).", "rev-vdW-DF2 single points on 6 structures in the DFT code, with a search for lower electronic states (126 atoms): 359 s on 16 vCPUs (AMD EPYC).", "optB88-vdW single points on 6 structures in the DFT code, with a search for lower electronic states (126 atoms): 405 s on 16 vCPUs (AMD EPYC).", "HSE06-D3(BJ) single points on 6 structures in the DFT code, with a search for lower electronic states (126 atoms): 71 s on one H200.", "ωB97M-V single points on 6 structures in the DFT code, with a search for lower electronic states (126 atoms): 205 s on one H200.", "r²SCAN+rVV10 force constants by finite differences in the DFT code, 5 runs (121 to 126 atoms): 146 to 1,256 s each on 16 vCPUs (AMD EPYC, Intel Xeon).", "r²SCAN+rVV10 force constants by finite differences in the DFT code (5 atoms): 143 s on 8 vCPUs (AMD EPYC)."]}